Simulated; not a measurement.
{"formula": "AgAsSe2", "space_group": "R-3m", "property": "relaxed structure and ground state", "method": {"name": "HSEsol", "program": "dft", "in_general": "The crystal is relaxed with density functional theory in a plane-wave PAW code, using HSEsol, a hybrid of PBEsol with a quarter of exact exchange at short range, with spin. DFT starts from a learned potential's guess (PET-MAD or PET-OMat) where that lies near the starting structure, and from the starting structure too where the guess goes far. A few collinear magnetic orders are tried wherever a moment survives, and the relaxation keeps the starting symmetry unless such an order lowers it. All this is at 0 K, for perfectly ordered crystals, without zero-point energy, spin–orbit coupling, a Hubbard U or long-range dispersion forces. Here r²SCAN relaxes each crystal first and searches its magnetic orders. HSEsol then relaxes it again on a coarser k-mesh, and its energy is corrected to the usual mesh by the change that r²SCAN shows between the two. In HSE06, where we tested it, that leaves an error of about 2 meV per atom in an insulator, and up to 20 in a metal. Where both functionals give a crystal no moments and a gap of over 0.15 eV, and r²SCAN shows that the coarser mesh displaces its structure, that is corrected in the same way.", "caveats": ["HSEsol keeps HSE06's screening length, which HSE06's authors chose partly by its agreement with 13 solids' measured band gaps, and this crystal may have been among them."]}, "values": {"volume_Å3_per_atom": 20.67, "density_g_per_cm3": 6.84, "formation_energy_eV_per_atom": -0.096, "band_gap_eV": 0.29, "least_direct_gap_eV": 1.17, "magnetic_order": "none"}, "structure": {"cell": {"a": 3.848, "c": 19.339}, "sites": [["Ag", "3a", 0, 0, 0], ["As", "3b", 0, 0, 0.5], ["Se", "6c", 0, 0, 0.2446]], "relaxed_in": "HSEsol", "starting_structure": "a measured one from the Crystallography Open Database", "before_relaxation": {"space_group": "R-3m", "cell": {"a": 3.915, "c": 20.376}, "sites": [["Ag", "3a", 0, 0, 0], ["As", "3b", 0, 0, 0.5], ["Se", "6c", 0, 0, 0.24]]}}, "measured": ["Measured at an unlisted temperature: a = 3.915 Å and c = 20.376 Å (Izvestiya Vysshikh Uchebnykh Zavedenii, Khimiya i Khimicheskaya Tekhnologiya 28, 7, 1985; COD 1509200). The relaxed volume is 8.3% smaller. In the measured cell, the relaxed fractional coordinates put every atom within 0.10 Å of its measured place."], "notes_on_the_results": {"notes": ["Relaxed AgAsSe₂: space group R-3m, 4 atoms in the primitive cell, 20.67 Å³ per atom, 6.84 g/cm³", "Neighbours: Ag has 6 Se at 2.81 Å [AgSe₆ octahedron, angles 87 to 93°]. As has 6 Se at 2.69 Å [AsSe₆ octahedron]. Se has 3 As at 2.69 Å and 3 Ag at 2.81 Å. The shortest Ag–Ag distance is 3.85 Å.", "Formation energy: −0.096 eV per atom, from fcc Ag (space group Fm-3m), black As (space group Cmce; HSEsol puts this form 19 meV per atom lower than grey As) and trigonal Se (space group P3_121).", "Magnetism: no moments. No lower state with moments came from a search in r²SCAN, or from a start with high spins in HSEsol.", "r²SCAN had relaxed the crystal to 21.45 Å³ per atom.", "Band gap (HSEsol): 0.29 eV, indirect, from a point near k = (0.22, 0.22, 0) to the zone-boundary point k = (0, 0, 1.5). The least direct gap is 1.17 eV, at a point near k = (0, 0.18, 0.12). Here k is in the reciprocal axes of the conventional cell. On this structure r²SCAN has no gap."]}, "run_times": {"this_calculation": ["r²SCAN single point, 7 runs (4 atoms): from 3 s (500 k-points) to 8 s (108 k-points, spin-polarised) on 4 vCPUs, summing to 34 s.", "r²SCAN relaxation (4 atoms, 256 k-points, 5 steps): 17 s on 4 vCPUs (Intel Xeon).", "HSEsol single point, 5 runs (4 atoms): from 12 s (196 k-points) to 44 s (108 k-points) on 16 vCPUs, summing to 2.0 min.", "PBEsol+U single point (4 atoms, 32 k-points, spin-polarised): 3 s on 4 vCPUs (AMD EPYC).", "HSEsol relaxation (4 atoms, 108 k-points, 5 steps): 2.8 min on 16 vCPUs (Intel Xeon).", "r²SCAN single point with band energies, 5 runs (4 atoms, 256 k-points): from 3 s (bands at 45 k-points) to 6 s (bands at 156 k-points) on 4 vCPUs (Intel Xeon), summing to 20 s.", "r²SCAN single point with band energies (4 atoms, 256 k-points, bands at 841 k-points): 6 s on 16 vCPUs (AMD EPYC).", "HSEsol single point with band energies (4 atoms, 196 k-points, bands at 7 k-points): 46 s on 16 vCPUs (AMD EPYC).", "Together these used 95 vCPU-minutes."]}}